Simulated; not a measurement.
{"formula": "ErZrSb", "space_group": "I4/mmm", "property": "relaxed structure and formation energy", "method": {"name": "r²SCAN", "program": "our DFT code", "known_error": "On compounds of trivalent lanthanides with 4f in the core in our tests, it missed measured volumes by 1.5% and five formation enthalpies by 0.1 eV per atom on average. Its competing phases and elements may have used one too. Put on one zero, their energies agreed within 0.13 meV per atom in nine of ten, but about one magnetic run in fifty ended in another state."}, "notes": ["A learned potential took the relaxation's first steps, and DFT finished it. No distortion of lower symmetry was looked for, except any that an order of spins or orbitals brings, so the crystal may be unstable against one.", "The values with spin–orbit coupling rest on a further run, with no atom moved and the spins started along c. All the others leave it out.", "The hull is built from a list of measured and predicted phases of these elements, in the same method. Most of those were relaxed by a learned potential and then loosely by DFT, which in a few left the potential's cell as it was.", "The states at the Fermi level are averaged over about 0.1 eV.", "Our list of phases has no other structure of this formula, so none was compared.", "Er is calculated as trivalent, with its 4f electrons held in the core, so their moment and levels are left out. Its PAW file is pslibrary's, regenerated with an added f projector that was set by agreement with VASP.", "Holding 4f in the core leaves false steps in formation energy from one lanthanide to the next. The energy above the hull mostly cancels these steps. A frozen 4f shell overstates the lanthanides' contraction. In our r²SCAN tests against measured cells, insulators' volumes were typically 2% too large with Pr or Nd and 1 to 2% too small with Dy to Tm, against 0.5% too large with Y, La or Lu.", "Its values with spin–orbit coupling are our DFT code's without it, plus the changes that VASP finds in r²SCAN, since our DFT code can't add it with our PAW files that hold 4f electrons in the core."], "caution": "Some of these results are doubtful; see the notes after them.", "structure": {"cell": {"a": 4.252, "c": 16.484}, "sites": [["Er", "4e", 0, 0, 0.1761], ["Zr", "4c", 0, 0.5, 0], ["Sb", "4e", 0, 0, 0.3655]], "relaxed_in": "r²SCAN", "before_relaxation": {"source": "a calculated one from the Materials Project", "space_group": "I4/mmm", "cell": {"a": 4.252, "c": 16.489}, "sites": [["Er", "4e", 0, 0, 0.1759], ["Zr", "4c", 0, 0.5, 0], ["Sb", "4e", 0, 0, 0.3651]]}}, "values": {"formation_energy_eV_per_atom": -0.91, "energy_above_hull_meV_per_atom": 0, "band_gap_eV": 0.0, "states_at_fermi_level_per_eV_per_atom": 0.94, "unenhanced_sommerfeld_coefficient_mJ_per_K2_per_mol_of_atoms": 2.22, "density_g_per_cm3": 8.47, "volume_Å3_per_atom": 24.84, "magnetic_order_without_4f_moments": "ferromagnetic", "kind_of_order_is_decided_in_this_method": false, "net_moment_without_4f_moments_μB_per_formula_unit": 0.21, "formation_energy_with_spin_orbit_eV_per_atom": -0.906, "band_gap_with_spin_orbit_eV": 0.0, "dimensions_of_bonding": 3, "is_polar": false, "nearest_neighbours_Å": {"Zr–Zr": 3.01, "Zr–Sb": 3.07, "Er–Sb": 3.08}, "neighbours": {"Er": "5 Sb (4 at 3.08 and 1 at 3.12 Å), 4 Zr at 3.60 Å and 4 Er at 3.87 Å", "Zr": "4 Zr at 3.01 Å, 4 Sb at 3.07 Å and 4 Er at 3.60 Å [distorted cuboctahedron]", "Sb": "4 Zr at 3.07 Å and 5 Er (4 at 3.08 and 1 at 3.12 Å)"}, "lowest_mixture_of_other_formulas": [{"formula": "ErSb", "space_group": "Fm-3m", "share_of_atoms": 0.667, "formation_energy_eV_per_atom": -1.341, "structure_is_from": "the Materials Project"}, {"formula": "Zr", "share_of_atoms": 0.333}], "energy_above_that_mixture_meV_per_atom": -16}, "measured": ["The measured magnetic order is antiferromagnetic, incommensurate, with k = (0.158, 0, 0), at 2 K, by neutron diffraction (Morozkin et al., Journal of Alloys and Compounds, 2004). The calculation holds the 4f electrons of Er in the core, and so leaves out their moments.", "The measured Néel temperature is 13 K, by neutron diffraction (Morozkin et al., Journal of Alloys and Compounds, 2004). The calculation holds the 4f electrons of Er in the core, and so leaves out their moments.", "A real order can be non-collinear, or repeat over a longer distance than any of the few arrangements that are calculated."], "notes_on_the_results": {"notes": ["Another state ties with parallel spins, which are shown by convention.", "The formation energy is relative to hcp Er (taken without spin, though weak 5d moments would lower it by about 20 meV per atom), ω-Zr (lower in r²SCAN than its usual form) and rhombohedral Sb.", "The relaxed crystal is itself among the listed phases, one from the Materials Project, and the Materials Project or the COD lists a sample in its space group.", "The magnetic order is undecided, since the lowest states are too close to rank with confidence. DFT often gives a metal weak moments, outside its 4f shells, that the real one lacks, so this one's may not be real.", "Its states at the Fermi level have no value with spin–orbit coupling, since the ground state and the further runs with it and without it don't all have the same net moment, which may or may not be the coupling's doing."]}, "run_times": {"relaxation_and_ground_state": ["The learned potential PET-OMat, first guess at the structure, which DFT may not use (6 atoms): 12 s on 4 vCPUs (AMD EPYC).", "Our DFT code, r²SCAN single point, 14 runs: from 6 s (6 atoms, 64 k-points, spin-polarised) to 31 s (6 atoms, 392 k-points, spin-polarised, light settings) on 4 vCPUs (AMD EPYC), summing to 4.5 min.", "Our DFT code, r²SCAN single point, 3 runs (12 atoms, spin-polarised): from 11 s (200 k-points, light settings) to 70 s (288 k-points) on 16 vCPUs (AMD EPYC), summing to 1.9 min.", "Our DFT code, r²SCAN relaxation (6 atoms, 243 k-points, spin-polarised, 5 steps): 9 s on 16 vCPUs (AMD EPYC).", "Our DFT code, r²SCAN single point with band energies (6 atoms, 576 k-points, bands at 157 k-points, spin-polarised): 18 s on 16 vCPUs (AMD EPYC)."]}}